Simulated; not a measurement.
{"formula": "BaAl4Sb2O12", "space_group": "I4/m", "property": "lattice thermal conductivity", "of": {"temperature_K": 300}, "method": {"name": "the phonons' Boltzmann equation with three-phonon, four-phonon and isotope scattering, and wave-like tunnelling between branches, on forces from r²SCAN", "program": "The DFT code, phono3py 4.13 and FourPhonon 1.3, with our own scripts for the force constants", "known_error": "In our test of r²SCAN near 300 K on 44 crystals that are bonded in three dimensions, it lay typically 13% above single crystals' measured values and 50% above polycrystals', and one in ten was off by a factor of 2."}, "notes": ["The crystal is taken as perfectly ordered, and any mixing of its elements on one kind of site, as in a solid solution, would usually lower the conductivity, and greatly if their masses differ widely.", "The conductivity is a mean over directions, for the perfect lattice as it is at 0 K, whether or not that survives to this temperature.", "The force constants were fitted to the forces in 38 randomly displaced supercells, with Born charges found by perturbation theory with r²SCAN.", "The strongest bonds set the cubic forces' share, which says little of a loosely held atom.", "The carriers' medians are weighted by the heat that each mode carries, and that of the free path needn't be the product of the other two. These medians follow whichever modes still carry the heat, so more scattering can raise them.", "Branches are counted from the lowest at each wavevector.", "The phonons' mesh has 90 wavevectors, and a listed mode's share of the heat is that of all its equivalent wavevectors together. The modes nearest Γ also stand for the longer waves that the mesh misses, so their shares, and those of the lowest frequencies, depend on the mesh.", "Tunnelling between branches is in the conductivity, and is left out of the shares of the heat and of the medians.", "The grains' walls are taken to scatter every phonon. The values by axis within one grain have the bulk crystal's tunnelling.", "Wavevectors q are in the reciprocal axes of the conventional cell.", "The values leave out spin–orbit coupling.", "The remaining notes are on the crystal's structure and ground state.", "The gap in r²SCAN is typically 20 to 30% too narrow, by our tests."], "values": {"conductivity_W_per_m_K": 8.3, "conductivity_by_axis_W_per_m_K": {"a": 7.7, "b": 7.7, "c": 9.5}, "isotopically_pure_conductivity_W_per_m_K": 8.4, "conductivity_in_100_nm_grains_W_per_m_K": 5.1, "conductivity_by_axis_within_one_100_nm_grain_W_per_m_K": {"a": 4.4, "b": 4.4, "c": 6.6}, "frequency_below_which_heat_is_carried_in_100_nm_grains_cm-1": {"50%": 106, "90%": 337}, "percent_of_heat_by_the_lowest_three_branches_in_100_nm_grains": 39, "lattice_thermal_diffusivity_mm2_per_s": 3.3, "isochoric_heat_capacity_MJ_per_m3_K": 2.53, "heat_carriers": {"median_free_path_nm": 57, "median_speed_km_per_s": 3.1, "median_lifetime_ps": 21, "percent_of_heat_capacity_that_carries_half_the_heat": 0.65}, "frequency_below_which_heat_is_carried_cm-1": {"50%": 71, "90%": 247}, "percent_of_heat_by_frequency_cm-1": {"0 to 50": 34, "50 to 100": 30, "100 to 150": 16, "150 to 200": 8, "200 to 250": 2, "250 to 300": 2, "300 to 350": 2, "350 to 400": 2, "over 400": 3}, "percent_of_heat_by_branch": {"1": 32, "2": 15, "3": 12, "4": 1, "5": 3, "6": 0, "7 to 114": 37}, "modes_that_carry_the_most_heat": [{"branch": 1, "at": "q = (1/3, 0, 0)", "equivalent_wavevectors": 4, "frequency_cm-1": 42, "speed_km_per_s": 4.9, "lifetime_ps": 38, "percent_of_heat": 10.8}, {"branch": 3, "at": "q = (1/3, 0, 0)", "equivalent_wavevectors": 4, "frequency_cm-1": 71, "speed_km_per_s": 5.9, "lifetime_ps": 22, "percent_of_heat": 8.8}, {"branch": 1, "at": "q = (1/3, 0, 1/5)", "equivalent_wavevectors": 8, "frequency_cm-1": 50, "speed_km_per_s": 3.6, "lifetime_ps": 30, "percent_of_heat": 7.2}, {"branch": 1, "at": "q = (1/3, 1/3, 0)", "equivalent_wavevectors": 4, "frequency_cm-1": 48, "speed_km_per_s": 4.2, "lifetime_ps": 32, "percent_of_heat": 5.2}, {"branch": 1, "at": "q = (0, 0, 1/5)", "equivalent_wavevectors": 2, "frequency_cm-1": 32, "speed_km_per_s": 4.0, "lifetime_ps": 70, "percent_of_heat": 3.8}, {"branch": 2, "at": "q = (0, 0, 1/5)", "equivalent_wavevectors": 2, "frequency_cm-1": 32, "speed_km_per_s": 4.0, "lifetime_ps": 70, "percent_of_heat": 3.8}, {"branch": 1, "at": "q = (1/3, 1/3, 1/5)", "equivalent_wavevectors": 8, "frequency_cm-1": 56, "speed_km_per_s": 3.1, "lifetime_ps": 23, "percent_of_heat": 3.4}, {"branch": 2, "at": "q = (1/3, 0, 0)", "equivalent_wavevectors": 4, "frequency_cm-1": 45, "speed_km_per_s": 2.9, "lifetime_ps": 34, "percent_of_heat": 3.4}], "heat_capacity_weighted_anharmonic_linewidth_percent_of_frequency": 0.91, "cubic_forces_at_classical_thermal_displacements_percent_of_harmonic": 11, "four_phonon_percent_of_heat_carrying_phonons_scattering": 3, "tunnelling_percent_of_conductivity": 6}, "structure": {"cell": {"a": 9.88, "c": 8.784}, "sites": [["Ba", "4e", 0, 0, 0.2153], ["Al", "16i", 0.1499, 0.3341, 0.1654], ["Sb", "8h", 0.1628, 0.6495, 0], ["O", "8h", 0.1495, 0.1997, 0], ["O", "8h", 0.1582, 0.4525, 0], ["O", "16i", 0.0382, 0.6688, 0.1743], ["O", "16i", 0.1564, 0.2024, 0.3315]], "relaxed_in": "r²SCAN", "starting_structure": "a calculated one from the Materials Project"}, "ground_state": {"method": "r²SCAN", "program": "dft", "energy_above_hull_meV_per_atom": 0, "magnetic_order": "none"}, "notes_on_the_results": {"notes": ["The conductivity would be 3% higher without four-phonon scattering, and unchanged in the relaxation-time approximation.", "Our own correction for the longest sound waves, which phono3py's mesh samples poorly, gives 19% of the conductivity.", "Tunnelling isn't calculated again for the mean values without four-phonon scattering, with one isotope of each element and in grains, but is held at 0.51 W/(m K).", "By the fitted force constants, the lowest optical mode at Γ is 66 cm⁻¹, moving the atoms mostly along c, with 80% of its kinetic energy on Ba; and the lowest mode of the waves that double the cell, at q = (1/2, 1/2, 0), is 58 cm⁻¹, moving the atoms mostly along c, with 99% of its kinetic energy on Ba.", "A separate calculation of its harmonic spectrum, by frozen waves, found no imaginary mode at its own wavevectors."]}, "run_times": {"this_property": ["Drawing of randomly displaced supercells: 3 s on 4 vCPUs (AMD EPYC).", "r²SCAN single point, 42 runs: from 8 s (114 atoms, 2 k-points) to 85 s (190 atoms, 2×2×2 k-mesh) on 16 vCPUs (AMD EPYC), summing to 15 min.", "r²SCAN DFPT permittivity and Born charges with their ground state (38 atoms, 3×3×3 k-mesh, further k-points of its own for the field's response): 23 s on 16 vCPUs (AMD EPYC).", "phono3py and FourPhonon, phonon Boltzmann transport with three-phonon scattering and randomly sampled four-phonon processes, after a fit of force constants to given forces (38 atoms, 90 three-phonon q-points): 3.7 min on 16 vCPUs (Intel Xeon).", "Together these used 5.2 vCPU-hours."]}}